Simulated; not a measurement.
{"formula": "MgAl2GeN4", "space_group": "I-42m", "property": "Seebeck coefficient against doping and temperature", "of": {"carriers": "electrons"}, "method": {"name": "Boltzmann equation at a constant relaxation time, on r²SCAN's bands with spin–orbit coupling", "program": "The DFT code and BoltzTraP2 26.3.1", "known_error": "In our only tests with gaps over 1 eV in r²SCAN, on three oxides and TiCoSb, whose gaps reach 2.2 eV, it fell short of all 14 measured coefficients, typically by a third."}, "notes": ["BoltzTraP2 interpolated the bands from 281 k-points that symmetry leaves distinct, and misses further points near the edges by about 1 meV.", "Each mass is that of one parabolic band with as many electrons and the same conductivity or Seebeck coefficient.", "The values without an axis are for grains of all orientations side by side.", "While one sign of carrier conducts, the coefficient depends on how the relaxation time changes with energy, and not on its length. The second set of values has scattering in proportion to the density of states, which in doped crystals missed measurements by more, nearly always falling short, and sometimes had the wrong sign.", "Doping only moves the Fermi level in the static crystal's bands, which is crude at 10²¹ per cm³. Phonon drag and polarons are left out, and whether the crystal can be so doped or so heated isn't calculated.", "The remaining notes are on the crystal's structure and ground state.", "The gap in r²SCAN is typically 20 to 30% too narrow, by our tests."], "values": {"net_doping_per_cm3": [1e+18, 1e+19, 1e+20, 1e+21], "seebeck_coefficient_microvolt_per_K": {"300 K": [-364, -182, -96, -31], "600 K": [-504, -315, -170, -61], "900 K": [-595, -400, -226, -88]}, "seebeck_coefficient_with_scattering_by_density_of_states_microvolt_per_K": {"300 K": [-304, -124, -11, -17], "600 K": [-397, -205, -63, -35], "900 K": [-470, -276, -115, -51]}, "seebeck_coefficient_by_axis_microvolt_per_K": {"a": {"300 K": [-362, -180, -88, -31], "600 K": [-495, -305, -161, -60], "900 K": [-585, -390, -218, -87]}, "c": {"300 K": [-371, -192, -114, -32], "600 K": [-532, -343, -190, -63], "900 K": [-620, -425, -243, -91]}}, "conductivity_over_relaxation_time_1e18_per_ohm_m_s": {"300 K": [0.082, 0.81, 7.4, 64], "600 K": [0.077, 0.76, 7.2, 63], "900 K": [0.072, 0.72, 6.9, 63]}, "conductivity_over_relaxation_time_by_axis_1e18_per_ohm_m_s": {"a": {"300 K": [0.095, 0.94, 8.0, 62], "600 K": [0.086, 0.84, 7.5, 61], "900 K": [0.077, 0.76, 7.1, 61]}, "c": {"300 K": [0.055, 0.55, 6.3, 68], "600 K": [0.059, 0.6, 6.5, 67], "900 K": [0.063, 0.64, 6.6, 67]}}, "fermi_level_above_the_conduction_band_bottom_eV": {"300 K": [-0.04, 0.03, 0.17, 0.45], "600 K": [-0.15, -0.02, 0.14, 0.44], "900 K": [-0.29, -0.11, 0.1, 0.43]}, "conductivity_mass_in_electron_masses": {"300 K": [0.34, 0.35, 0.38, 0.44], "600 K": [0.37, 0.37, 0.39, 0.44], "900 K": [0.39, 0.39, 0.41, 0.45]}, "seebeck_mass_in_electron_masses": {"300 K": [0.36, 0.38, 0.74, 1.0], "600 K": [0.54, 0.57, 0.79, 1.0], "900 K": [0.73, 0.75, 0.86, 1.0]}, "highest_power_factor_over_relaxation_time_1e10_W_per_m_K2_s": {"300 K": 8.3, "600 K": 27, "900 K": 51}, "doping_at_that_power_factor_per_cm3": {"300 K": 2e+20, "600 K": 4e+20, "900 K": 6e+20}, "seebeck_coefficient_at_that_power_factor_microvolt_per_K": {"300 K": -70, "600 K": -102, "900 K": -119}, "with_a_coefficient_of_at_least_100_microvolt_per_K": {"highest_power_factor_over_relaxation_time_1e10_W_per_m_K2_s": {"300 K": 6.0}, "doping_at_that_power_factor_per_cm3": {"300 K": 8e+19}, "seebeck_coefficient_at_that_power_factor_microvolt_per_K": {"300 K": -100}}, "gap_of_these_bands_eV": 3.94}, "structure": {"cell": {"a": 4.501, "c": 8.716}, "sites": [["Mg", "2a", 0, 0, 0], ["Al", "4d", 0, 0.5, 0.25], ["Ge", "2b", 0, 0, 0.5], ["N", "8i", 0.2318, 0.2318, 0.3687]], "relaxed_in": "r²SCAN", "starting_structure": "a calculated one from the Alexandria database"}, "ground_state": {"method": "r²SCAN", "program": "dft", "energy_above_hull_meV_per_atom": 38, "magnetic_order": "none"}, "notes_on_the_results": {"notes": ["The bands have a gap of 3.94 eV, against a gap of 3.95 eV without spin–orbit coupling.", "Within 0.3 eV of their bottom, the conduction bands have minima at Γ (one valley), at Γ (one valley, 0.13 eV higher), at the zone-boundary point k = (0, 0, 1) (one valley, 0.15 eV higher) and at the zone-boundary point k = (0, 0, 1) (one valley, 0.17 eV higher). Here k is in the reciprocal axes of the conventional cell. Valleys with a barrier of under 15 meV between them count as one.", "The highest power factor is sought among the dopings of 10¹⁷ to 10²¹ per cm³ that give the coefficient the carriers' own sign, and leave the Fermi level within 0.5 eV of the gap. At 300 K its coefficient is under 100 μV/K in size, so the carriers' own conduction of heat would leave a poor thermoelectric."]}, "run_times": {"this_property": ["r²SCAN+SOC single point with band energies, 3 runs (8 atoms, 5×5×5 k-mesh): from 8 s (bands at 50 k-points) to 13 s (bands at 174 k-points) on 16 vCPUs (AMD EPYC), summing to 30 s.", "BoltzTraP2, band interpolation and Boltzmann transport (8 atoms, 16 bands, 281 irreducible k-points): 11 s on 4 vCPUs (AMD EPYC).", "BoltzTraP2, band interpolation and search for valleys (8 atoms, 16 bands, 281 irreducible k-points): 7 s on 4 vCPUs (AMD EPYC).", "Together these used 9.2 vCPU-minutes."]}}